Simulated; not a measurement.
{"formula": "Hf2N2Se", "space_group": "P6_3/mmc", "property": "point defect", "of": {"defect": "interstitial Se"}, "method": {"name": "DD-RSH-CAM supercell at one k-point, with the atoms held where r²SCAN left them after a search in PBEsol, and corrected for its size", "program": "VASP 6.6.1, with our DFT code for the band gap and the permittivities, and pydefect 0.10.1 for the correction"}, "notes": ["Charges from +4 to −2 were calculated, in a supercell of 70 atoms whose images lie 9.6 Å apart. There, at one mean-value k-point, away from Γ, VASP relaxed 32 defect structures with PBEsol, and then, with r²SCAN, the best at each charge that the defect held. A relaxation stops, often at its first step in the second functional, once it is predicted to gain under 4 meV more in the first or 8 meV in the second, and that gain is counted. One that runs out of steps may have up to 50 meV left. The size correction (after Kumagai and Oba) uses a static permittivity of 18 to 28 by axis.", "Only its likeliest places were calculated, so a lower one may have been missed. Only the nearest neighbours are listed, so longer bonds may be left out."], "values": {"host_band_gap_eV": 1.55, "stable_charges": [2, 0], "further_charges_may_be_stable": true, "transition_levels": [{"charges": "+2/0", "above_valence_band_eV": 0.73, "below_conduction_band_eV": 0.82}]}, "structure": {"cell": {"a": 3.616, "c": 13.185}, "sites": [["Hf", "4f", "1/3", "2/3", 0.0981], ["N", "4f", "1/3", "2/3", 0.5659], ["Se", "2b", 0, 0, 0.25]], "relaxed_in": "r²SCAN", "starting_structure": "a calculated one from the Open Quantum Materials Database"}, "ground_state": {"method": "r²SCAN", "program": "our DFT code", "energy_above_hull_meV_per_atom": 0, "magnetic_order": "none"}, "notes_on_the_results": {"notes": ["VASP then ran DD-RSH-CAM on four of the defect's structures and on the perfect cell, with the atoms held. Those are the states that were stable in r²SCAN or might become so, and the hybrid hasn't tested any other charge. The valence-band top is the perfect cell's highest level, moved by r²SCAN's step from its k-point to the true top, and the gap of 1.5 eV is DD-RSH-CAM's by our DFT code. These values leave out spin–orbit coupling, which narrows the ground state's gap by 0.04 eV. DD-RSH-CAM's share of exact exchange falls from 100% at short range to 12% at long range, which is the inverse of the crystal's electronic permittivity, and is half way between at 0.3 Å. Where a band edge is made of d levels whose shell isn't full, DD-RSH-CAM's gap can be far too wide: by 1 to 3 eV in the monoxides from MnO to NiO (Liu et al., 2020, J. Phys.: Condens. Matter 32, 015502). In our tests it is 0.7 eV too wide in TiO₂, whose shell is empty, and in LiCoO₂, whose cobalt has no moment, it is 6.5 eV where HSE06 gives 4.2.", "As the Fermi level rises through the gap, the defect's charge goes from +2 to 0. (+2/0) lies 0.73 eV above the valence-band top and 0.82 eV below the conduction-band bottom. It takes more than one electron at once, but there the charge +1 lies 0.07 eV higher, so near that a negative U isn't shown. No negative state was found to be stable in the gap.", "Counting from the valence-band top, the study from r²SCAN's energies, in HSE06's gap of 1.5 eV, has (+2/0) at 0.66 eV. That puts (+2/0) 0.81 eV below HSE06's conduction-band bottom.", "At a charge of 0, it has 2 Se at 2.26 to 2.70 Å and 2 Hf at 2.58 Å, and one Se atom has moved 1.2 Å away from it. At a charge of +2, it has 3 Se at 2.47 Å and 2 Hf at 2.48 Å.", "The remaining notes are on the crystal's structure and ground state.", "An estimate puts this formula's other structure higher. It rests on a stored DFT result in VASP's r²SCAN+rVV10, shifted by a fit to the scale of our DFT code's r²SCAN. Only the shift depends on a structure that a learned potential relaxed.", "At its size, the gap in r²SCAN is typically 20 to 40% too narrow, by our tests, and can be under half the real one."], "on_the_method": {"known_error": "This sort of defect wasn't checked systematically, but donors' levels deeper than 0.1 eV were 0.4 eV from measured ones on average, and anion vacancies' 0.2 eV."}}, "run_times": {"this_property": ["Our DFT code, r²SCAN DFPT permittivity and Born charges with their ground state (10 atoms, 128 k-points, further k-points of its own for the field's response): 15 s on 16 vCPUs (AMD EPYC).", "Our DFT code, RPA@r²SCAN dielectric matrix at one q-point with its ground state (10 atoms, 9 k-points, 1,340 empty bands, 150 eV screening cutoff): 33 s on 16 vCPUs (Intel Xeon).", "Our DFT code, DD-RSH-CAM single point (10 atoms, 128 k-points): 34 s on 16 vCPUs (AMD EPYC).", "Our DFT code, DD-RSH-CAM's screened stand-in single point with band energies (10 atoms, 128 k-points, bands at 1 k-point): 43 s on 16 vCPUs (AMD EPYC).", "Our DFT code, r²SCAN single point (10 atoms, 98 k-points): 5 s on 4 vCPUs (AMD EPYC).", "Our DFT code, HSE06 single point with band energies (10 atoms, 128 k-points, bands at 1 k-point): 47 s on 16 vCPUs (AMD EPYC).", "Our DFT code, r²SCAN single point with band energies (10 atoms, 192 k-points, bands at 4 k-points): 5 s on 4 vCPUs (AMD EPYC).", "Our DFT code, r²SCAN DFPT Γ-point phonons, permittivity and Born charges with their ground state (10 atoms, 128 k-points, further k-points of its own for the field's response): 25 s on 16 vCPUs (AMD EPYC).", "pydefect, finite-size charge corrections, 34 runs: 2 to 3 s each on 4 vCPUs, summing to 85 s.", "Its runs, timed or not, include those on the perfect crystal, and the semilocal search for the defect's structures."]}}